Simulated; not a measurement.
{"formula": "LiBO2", "space_group": "P2_1/c", "property": "relaxed structure and ground state", "method": {"name": "PBE", "program": "dft", "in_general": "The crystal is relaxed with density functional theory in a plane-wave PAW code, using PBE, a GGA functional, with spin. DFT starts from a learned potential's guess (PET-MAD or PET-OMat) where that lies near the starting structure, and from the starting structure too where the guess goes far. A few collinear magnetic orders are tried wherever a moment survives, and the relaxation keeps the starting symmetry unless such an order lowers it. All this is at 0 K, for perfectly ordered crystals, without zero-point energy, spin–orbit coupling, a Hubbard U or long-range dispersion forces."}, "structure": {"cell": {"a": 5.683, "b": 4.394, "c": 6.706, "beta": 109.18}, "sites": [["Li", "4e", 0.0598, 0.216, 0.144], ["B", "4e", 0.373, 0.6813, 0.2202], ["O", "4e", 0.1382, 0.7206, 0.6647], ["O", "4e", 0.4122, 0.138, 0.732]], "relaxed_in": "PBE", "starting_structure": "a measured one from the Crystallography Open Database", "before_relaxation": {"space_group": "P2_1/c", "cell": {"a": 5.838, "b": 4.348, "c": 6.449, "beta": 115.12}, "sites": [["Li", "4e", 0.0678, 0.2131, 0.1563], ["B", "4e", 0.3767, 0.6735, 0.228], ["O", "4e", 0.1452, 0.7259, 0.6831], ["O", "4e", 0.4154, 0.145, 0.7408]]}}, "values": {"volume_Å3_per_atom": 9.88, "density_g_per_cm3": 2.09, "formation_energy_eV_per_atom": -2.386, "band_gap_eV": 5.24, "least_direct_gap_eV": 5.24, "magnetic_order": "none"}, "measured": ["Measured at an unlisted temperature: a = 5.838 Å, b = 4.348 Å, c = 6.449 Å and β = 115.12° (Zachariasen, Acta Crystallographica 17, 749, 1964; COD 2310701). The relaxed volume is 6.7% larger. In the measured cell, the relaxed fractional coordinates put every atom within 0.11 Å of its measured place."], "notes_on_the_results": {"notes": ["Relaxed LiBO₂: space group P2_1/c, 16 atoms in the primitive cell, 9.88 Å³ per atom, 2.09 g/cm³", "Neighbours: Li has 5 O (4 at 1.96 to 2.01 and 1 at 2.51 Å). B has 3 O (1 at 1.33, 1 at 1.40 and 1 at 1.42 Å). O1 has 1 B at 1.33 Å and 4 Li (3 at 1.96 to 2.01 and 1 at 2.51 Å). O2 has 2 B at 1.40 and 1.42 Å (133° apart) and 1 Li at 2.00 Å. The shortest Li–Li distance is 2.63 Å and Li–B 2.65 Å.", "Formation energy: −2.386 eV per atom, from bcc Li (space group Im-3m), α-rhombohedral B (space group R-3m) and O₂ molecules.", "Magnetism: no moments survive from a start with parallel spins.", "Band gap (PBE): 5.24 eV, direct, at Γ."]}, "run_times": {"this_calculation": ["PBE single point, 2 runs (16 atoms): 6 s (72 k-points, spin-polarised) and 10 s (240 k-points) on 4 vCPUs.", "PBE relaxation, 2 runs (16 atoms): 5 s (60 k-points, 2 steps) and 11 s (72 k-points, 10 steps) on 4 vCPUs (Intel Xeon).", "PBE single point with band energies, 2 runs (16 atoms, 60 k-points): 5 s (bands at 5 k-points) and 12 s (bands at 135 k-points) on 4 vCPUs (Intel Xeon).", "Together these used 3.3 vCPU-minutes."]}}